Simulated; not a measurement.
{"formula": "BaSr2SbN", "space_group": "P4/mmm", "property": "plasma frequency and Fermi velocity", "method": {"name": "r²SCAN+rVV10", "program": "The DFT code and BoltzTraP2 26.3.1", "known_error": "In our tests on 28 metals, its plasma frequencies missed the measured ones by 13% in the median and were mostly too high, most of all in the magnets Fe and FeSn, at 1.7 and 2.6 times the measured."}, "notes": ["BoltzTraP2 interpolated the bands from 15925 irreducible k-points. The sums over the Fermi surface are at 300 K, without spin–orbit coupling. The plasma frequency is Drude's, unscreened. All electrons are taken to have one mean free path λ, which isn't calculated. Correlations that make electrons heavier are left out."], "caution": "Some of these results are doubtful; see the notes after them.", "values": {"plasma_frequency_eV": 0.35, "rms_fermi_velocity_1e5_m_per_s": 2.59, "resistivity_times_mean_free_path_1e-16_ohm_m2": null, "lowest_plasma_frequency_eV": 0.34, "highest_plasma_frequency_eV": 0.36, "resistivity_times_mean_free_path_along_best_axis_1e-16_ohm_m2": 967, "resistivity_times_mean_free_path_along_worst_axis_1e-16_ohm_m2": null}, "structure": {"cell": {"a": 5.211, "c": 5.419}, "sites": [["Ba", "1a", 0, 0, 0], ["Sr", "2e", 0, 0.5, 0.5], ["Sb", "1c", 0.5, 0.5, 0], ["N", "1b", 0, 0, 0.5]], "relaxed_in": "r²SCAN+rVV10", "starting_structure": "a calculated one from the Alexandria database"}, "ground_state": {"method": "r²SCAN+rVV10", "program": "dft", "energy_above_hull_meV_per_atom": 46, "magnetic_order": "none"}, "notes_on_the_results": {"notes": ["The plasma frequency is 0.34 eV in the ab plane and 0.36 along c, with a root mean square of 0.35. On their own k-mesh, these sums have 0.020 states per eV and atom at the Fermi level.", "The resistivity times λ is 1300 × 10⁻¹⁶ Ω m² in the ab plane and 967 along c, with a harmonic mean of 1100. A product of over 999 isn't given as a value, since it is only rough, and the k-mesh's noise can make it far too low.", "In this method it has few carriers, whose number rests on a slight overlap of the bands, so these figures are only rough.", "The remaining notes are on the crystal's structure and ground state.", "The ground state's bands, in r²SCAN+rVV10, touch or overlap only slightly, and that functional can close a real gap."]}, "run_times": {"this_property": ["r²SCAN+rVV10 single point with band energies, 2 runs (5 atoms, 288 k-points): 14 s (bands at 60 k-points) and 14 s (bands at 144 k-points) on 4 vCPUs (AMD EPYC).", "r²SCAN+rVV10 single point with band energies, 16 runs (5 atoms, 288 k-points): from 7 s (bands at 320 k-points) to 35 s (bands at 3,185 k-points) on 16 vCPUs (AMD EPYC), summing to 4.6 min.", "BoltzTraP2, band interpolation and Boltzmann transport, 5 runs (5 atoms, 5 bands): from 2 s (60 irreducible k-points) to 30 s (2,184 irreducible k-points) on 4 vCPUs (AMD EPYC), summing to 44 s.", "BoltzTraP2, band interpolation and Boltzmann transport, 2 runs (5 atoms, 5 bands): 4.0 min (5,814 irreducible k-points) and 23 min (15,925 irreducible k-points) on 32 vCPUs (AMD EPYC).", "Together these used 16 vCPU-hours."]}}